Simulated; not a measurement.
{"formula": "Tl7SbSe6", "space_group": "R3", "property": "Bader charges", "method": {"name": "r²SCAN+rVV10, with Bader's analysis of the density", "program": "our DFT code", "known_error": "In our tests on over 100 crystals, our DFT code's and VASP's mean charges of an element differed by 0.01 e in the median, and by about 0.3 e at most, in perchlorates, where our DFT code's match a calculation with all the electrons."}, "notes": ["Sites are numbered by element in the order of the structure's list, and are given only where an element's atoms differ by 0.05 e or more.", "A Bader charge is not an oxidation state: in a salt it's usually smaller, and in an alloy it also counts how the atoms share the space.", "Our own script averages the atoms' charges, and gives any maximum of the density on a bond between two like atoms of a non-metal or metalloid to those atoms.", "The values leave out spin–orbit coupling.", "The remaining notes are on the crystal's structure and ground state.", "Without spin–orbit coupling, a narrow gap in r²SCAN+rVV10 of a compound of Sb, Te, Hg or Tl can be too wide as well as too narrow."], "values": {"mean_charges_e": {"Tl": 0.52, "Sb": 0.94, "Se": -0.76}, "charges_of_unlike_sites_e": {"Tl1": 0.64, "Tl2": 0.5, "Tl3": 0.5, "Se1": -0.72, "Se2": -0.81}, "mean_basin_volumes_Å3": {"Tl": 30.4, "Sb": 24.3, "Se": 32.9}}, "structure": {"cell": {"a": 8.905, "c": 19.023}, "sites": [["Tl", "3a", 0, 0, 0], ["Tl", "9b", 0.0194, 0.2427, 0.8133], ["Tl", "9b", 0.0204, 0.7868, 0.3101], ["Sb", "3a", 0, 0, 0.5409], ["Se", "9b", 0.1047, 0.337, 0.6507], ["Se", "9b", 0.1227, 0.7412, 0.1412]], "relaxed_in": "r²SCAN+rVV10", "starting_structure": "a calculated one from the Alexandria database"}, "ground_state": {"method": "r²SCAN+rVV10", "program": "our DFT code", "energy_above_hull_meV_per_atom": 56, "magnetic_order": "none"}, "run_times": {"this_property": ["Our DFT code, r²SCAN+rVV10 single point with Bader charges (14 atoms, 98 k-points): 30 s on 16 vCPUs (Intel Xeon)."]}}